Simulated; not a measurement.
{"formula": "KMnPuCl6", "space_group": "P-31c", "property": "refractive index and optical absorption", "method": {"name": "r²SCAN+U+rVV10 by independent particles, moved to HSE06's gap, without excitons, local fields, phonons or spin–orbit coupling", "program": "dft", "known_error": "We have no test on magnets, and in our tests on 54 other crystals with direct gaps over 1.2 eV, it missed the refractive index measured below the gap by 3% on average."}, "notes": ["Spin–orbit coupling, which is left out, splits a partly filled f shell, and may change the gap and this spectrum markedly.", "The onsets share the error of HSE06's gap. We have no test on such magnets, and in our tests on four magnetic dioxides of actinides HSE06 missed the measured gap by 0.3 eV on average.", "The remaining notes are on the crystal's structure and ground state.", "A partly filled 5f shell has several states in r²SCAN, and a calculation can end in one that is up to 0.1 eV per atom above the lowest, with another gap and another ranking of the magnetic orders.", "r²SCAN puts the filled 5f levels of plutonium too high and the empty ones too low, so the real gap may be much wider than r²SCAN's, as it was by 1.5 to 2 eV in our tests of three dioxides.", "With spin–orbit coupling a gap in r²SCAN+U+rVV10 is usually too narrow, so it needn't be nearer the real one than the gap without.", "r²SCAN+U+rVV10 can choose the wrong magnetic order, or give one to a crystal that really has none."], "caution": "Some of these results are doubtful; see the notes after them.", "structure": {"cell": {"a": 6.87, "c": 12.966}, "sites": [["K", "2b", 0, 0, 0], ["Mn", "2c", "1/3", "2/3", 0.25], ["Pu", "2d", "2/3", "1/3", 0.25], ["Cl", "12i", 0.02, 0.377, 0.1363]], "relaxed_in": "r²SCAN+U+rVV10 (U = 1.7 eV on Mn)", "starting_structure": "a calculated one from the Alexandria database"}, "values": {"refractive_index_at_long_wavelengths": 1.65, "electronic_permittivity": 2.71, "refractive_index_at_589_nm": 1.67, "refractive_index_at_589_nm_by_polarisation": {"across c": 1.68, "along c": 1.64}, "birefringence_at_long_wavelengths": 0.036, "birefringence_at_589_nm": 0.04, "abbe_number": 51, "onset_of_direct_absorption_at_1_per_μm_eV": 5.68, "onset_above_band_gap_eV": 2.07, "onset_of_direct_absorption_at_10_per_μm_eV": 6.27, "direct_absorption_at_589_nm_per_μm": 0, "efficiency_of_an_ideal_solar_cell_0.5_μm_thick_by_direct_absorption_percent": 0.2}, "ground_state": {"method": "r²SCAN+U+rVV10", "program": "dft", "energy_above_hull_meV_per_atom": 46, "magnetic_order": "antiferromagnetic"}, "notes_on_the_results": {"notes": ["Every transition is moved up by 2.49 eV, which makes the least direct gap 3.65 eV, as in HSE06. The band gap in HSE06 is 3.61 eV, and without phonons nothing is absorbed between the two.", "The transition across r²SCAN+U+rVV10's least direct gap, at M, is forbidden or nearly so: its Kane energy 2|p|²/m is under 0.01 eV. No transition at that point up to 3.0 eV higher has a mean Kane energy of 1 eV.", "Direct absorption that is under 1 per μm, but can still matter in a thick piece, begins at the least direct gap of 3.65 eV.", "Some polarisation reaches 1 per μm at 3.71 eV, but from 4.00 to 5.28 eV none does, and only at 5.69 eV do they all. By axis, it is first reached at 3.74 eV across c and 5.30 eV along c. In between, the strongest absorption falls back to 0.00 per μm, at 4.86 eV.", "Up to 11 eV, the mean ε₂, smoothed by 0.1 eV, has peaks of 1.0 at 6.4 eV, 0.56 at 7.8 eV and 2.6 at 9.1 eV.", "The shift exceeds the gap that it corrects, so the strength of the absorption near the edge is uncertain. Where that absorption is strong, the index is uncertain too, even at long wavelengths. In a magnet one shift for all transitions is crude, and those within an ion's own shell, which colour many such crystals, are missing. Its magnetic order, with its orbitals, has less symmetry than the given structure, and so adds to any difference between polarisations. Domains, or warmth, would average that part out. With Pu, spin–orbit coupling could lower the edge by anything from almost nothing to about 1.2 eV, and no value from this spectrum is corrected for that. If p, d or f levels of Pu form a band edge, spin–orbit coupling mixes them, which can brighten a weak or forbidden transition, though not one that parity forbids, and can shrink the spread between polarisations. r²SCAN+U+rVV10 misplaces the f levels of Pu, so the transitions from or to them are unreliable.", "The order of its spins splits polarisations that the given structure makes alike, so the spread of the onsets is unsure, and the birefringence may owe something to that order.", "A weaker band lies below the main absorption, and the onset at 1 per μm may be either's.", "The remaining notes are on the crystal's structure and ground state.", "The ground state's moments on plutonium are the spins alone, without the orbital moments that spin–orbit coupling brings. The real moments on plutonium, and their order, may be quite different, or they may vanish.", "A distortion to a lower symmetry strains the crystal by up to 0.6% and shifts atoms by up to 0.02 Å, which is averaged out in the structure that is given."]}, "run_times": {"this_property": ["HSE06 single point with band energies (18 atoms, 18 k-points, bands at 5 k-points, spin-polarised): 5.7 min on 16 vCPUs (AMD EPYC).", "HSE06 single point with band energies (18 atoms, 18 k-points, bands at 5 k-points, spin-polarised): 39 min on 32 vCPUs (Intel Xeon).", "PBEsol+U single point, 2 runs (18 atoms, 9 k-points, spin-polarised): 22 to 53 s each on 4 vCPUs.", "PBEsol+U search for the lowest filling of the orbitals (18 atoms, 9 k-points, spin-polarised, light settings): 2.6 min on 4 vCPUs (AMD EPYC).", "r²SCAN+U+rVV10 single point with independent-particle optics, 2 runs (18 atoms, 75 k-points, spin-polarised): 97 s (1 k-point for the optics, 63 empty bands) and 25 min (128 empty bands, k·p interpolation between the k-points) on 16 vCPUs.", "Together these used 29 vCPU-hours."]}}